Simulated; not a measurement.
{"material": "amorphous SiO₂/largely crystalline HfO₂ with an oxide layer of 50% La and 50% Tm", "family": "dipole layers between amorphous silica and largely crystalline hafnia", "design": {"dopant": "La", "codopant": "Tm", "share": 50}, "added_cations_1e14_per_cm2": {"La": 3.63, "Tm": 3.63}, "method": "Learned potentials made this structure. NEP89 quenched the two films, and PET-MAD relaxed them, and then, with every mass set to 25 u, melted the middle of the stack at 5000 K, held it at 3200 K for 4.5 ps, cooled it to 1400 K in 9 ps and then to 100 K, and relaxed it. r²SCAN in our DFT code at 500 eV (PAW, Γ point, dipole correction) then relaxed it for up to 12 steps, towards 0.12 eV/Å. Atoms tagged 0 stayed where the potentials put them, and those tagged 2 moved as one body. The undoped stacks' and crystalline oxides' values were calculated beforehand in our DFT code, with the same PAW files. A threshold shift is the vacuum step of a blank, which is the same stack with a layer of HfO₂, less this stack's. The learned potential is poor for open 4f shells, so it melted Lu in place of Tm, and only the DFT relaxation tells the two apart. There Tm is trivalent, with its 4f electrons held in the core, so their levels are left out of the gap.", "check_against_measurements": "This method missed its check: for six elements, differences between mean shifts were 0.32 V off, where 0.25 was allowed and predicting no change gives 0.44. That supports a large change's direction, and not its size. The other quantities are unchecked. No measured shift was compared for Tm.", "limits": "There is no silicon channel, gate metal or fixed charge, and the layer was put at the interface by hand. The potentials have no explicit long-range electrostatics. PET-MAD's energies favour large dipoles more than r²SCAN's do, so it probably exaggerates differences between layers. The slab's free faces can set its gap. The melt's height is fixed by an assumed volume for each oxide, which the added thickness mostly repeats.", "note": "This is one small glass. Its step scatters from glass to glass by 0.6 to 1.2 V, depending on the layer, so only the mean of many is a prediction. A state's shares are as our DFT code divides it among the atoms, and another division would give other shares.", "caution": "Some of these results are doubtful; see the notes after them.", "zero_of_the_shifts": "The blank only adds HfO₂ to HfO₂, which should shift nothing, yet its vacuum step lies 0.26 ± 0.05 V from that of the stack with no layer, for an unknown cause. So the zero of these shifts is unsure by about that much, and those from the blank were mostly more negative than the measured ones.", "threshold_shift_of_all_cells_V": {"mean": -0.441, "standard_error": 0.075, "cells": 128, "mean_from_the_stack_with_no_layer": -0.177}, "r2SCAN": {"vacuum_step_hafnia_less_silica_eV": -1.634, "slab_gap_eV": 4.087, "highest_filled_state_shares": {"Si": 0.02, "O": 0.94, "Hf": 0.0, "Tm": 0.03, "La": 0.0}, "lowest_empty_state_shares": {"Si": 0.01, "O": 0.41, "Hf": 0.53, "Tm": 0.01, "La": 0.05}, "threshold_shift_V": -0.283, "largest_force_left_eV_per_angstrom": 0.054, "dopants": {"La": {"effective_coordination_number": 5.19, "oxygen_bond_angstrom": 2.417, "share_of_its_oxygens_on_Si": 0.5, "share_of_its_oxygens_on_Hf": 0.59}, "Tm": {"effective_coordination_number": 5.24, "oxygen_bond_angstrom": 2.206, "share_of_its_oxygens_on_Si": 0.88, "share_of_its_oxygens_on_Hf": 0.29}}, "Si_O_Si_bridges": 36, "oxygens_on_one_Si": 24, "O_O_bonds": 0}, "structure_from_the_learned_potentials": {"cell_angstrom": [10.5, 10.5, 29.0], "elements": "Si Si O O Si O Si O O O O O Si O O O Si O O O O Si O O Si O O O O O Si O O O O O O Si O O Si O O O Si O O O O O O Si O Si O O O Si O Si Si O Si Si Si Si Si O Si O Si O O O O Hf O Hf O O Hf O O Hf Hf Hf O Hf Hf O Hf O O O O O O O O Hf Hf O O O Hf Hf O Hf O O O O O Hf O O Hf Hf O O O Hf O O O O O Hf O O O Hf Hf O O O O Hf Hf Hf O O O O O O O Tm O O O O La La Tm O O O O Tm La O Tm La", "tags": "11101100101010010100111100111001100011101110011100100000011110100000011022212222111112112111122221212221221222112112221111211121112221221121212111111111111111111111", "positions_angstrom": [[8.994, 7.223, 11.349], [9.229, 5.334, 15.148], [9.414, 7.666, 9.851], [8.092, 8.083, 7.591], [0.137, 2.668, 8.942], [10.272, 7.086, 12.329], [3.524, 4.917, 7.616], [3.116, 3.634, 6.672], [3.122, 0.948, 10.484], [4.098, 6.416, 5.125], [4.767, 3.717, 11.519], [0.769, 2.7, 5.696], [10.377, 1.186, 11.548], [2.774, 8.664, 6.095], [2.64, 6.227, 7.258], [7.781, 1.355, 9.401], [5.498, 5.743, 5.757], [10.052, 3.99, 9.84], [1.29, 6.825, 5.169], [4.812, 10.078, 5.689], [2.758, 6.991, 13.84], [3.664, 4.739, 10.876], [10.206, 10.301, 12.394], [5.123, 9.778, 10.307], [6.309, 0.128, 5.883], [5.06, 5.32, 7.263], [4.34, 0.321, 13.405], [3.936, 6.242, 11.522], [3.502, 4.717, 9.246], [6.863, 2.955, 7.326], [2.055, 2.389, 6.652], [5.136, 1.713, 9.069], [5.208, 8.0, 13.27], [10.346, 6.828, 7.51], [1.585, 2.335, 8.21], [8.13, 5.674, 8.604], [5.845, 2.714, 14.483], [6.659, 2.231, 15.752], [6.541, 1.399, 11.854], [6.619, 6.899, 5.701], [9.463, 2.868, 16.484], [0.058, 1.375, 9.933], [2.188, 9.901, 14.81], [3.594, 10.123, 8.124], [2.75, 7.057, 5.864], [8.396, 5.684, 11.201], [7.427, 3.586, 10.406], [8.993, 2.051, 11.784], [6.418, 1.572, 5.124], [9.166, 7.465, 5.269], [0.33, 2.275, 15.818], [3.431, 10.082, 6.517], [10.021, 4.987, 5.758], [7.791, 7.989, 5.984], [2.642, 0.963, 6.154], [6.151, 4.342, 5.15], [6.517, 0.387, 7.468], [4.165, 6.779, 13.067], [7.951, 8.235, 12.091], [4.226, 0.347, 9.481], [7.653, 1.977, 10.878], [9.66, 3.036, 7.679], [8.548, 4.684, 9.9], [9.029, 7.041, 8.43], [10.364, 6.546, 5.899], [6.956, 3.012, 5.693], [6.589, 1.735, 8.353], [8.534, 3.008, 5.296], [9.867, 3.431, 6.104], [9.281, 2.144, 17.943], [3.476, 0.444, 14.763], [7.341, 9.453, 5.43], [5.958, 7.456, 23.87], [8.35, 9.205, 21.863], [3.15, 0.455, 23.818], [5.332, 4.24, 18.303], [5.628, 2.206, 22.059], [9.767, 0.452, 22.348], [5.957, 0.456, 23.87], [3.1, 9.206, 21.861], [0.282, 0.469, 18.563], [9.767, 4.347, 13.992], [1.41, 9.45, 17.956], [5.164, 0.304, 17.981], [2.771, 2.339, 19.689], [7.101, 9.205, 23.448], [9.413, 7.308, 20.209], [8.174, 2.298, 19.709], [4.516, 7.455, 22.344], [9.517, 10.074, 15.074], [2.641, 9.154, 19.699], [9.433, 0.613, 20.174], [10.083, 6.735, 15.132], [5.628, 5.705, 22.058], [3.1, 2.206, 21.861], [0.708, 0.452, 23.874], [3.1, 5.708, 21.861], [9.428, 3.952, 20.243], [8.398, 3.956, 23.822], [8.366, 5.656, 19.868], [1.853, 5.702, 23.448], [5.957, 3.956, 23.872], [0.378, 9.204, 22.06], [1.727, 7.376, 19.608], [7.102, 5.704, 23.449], [1.853, 2.203, 23.448], [3.865, 5.778, 18.215], [7.102, 2.204, 23.449], [0.708, 3.953, 23.876], [3.148, 3.955, 23.817], [6.808, 0.928, 19.126], [4.292, 7.521, 20.198], [8.349, 2.206, 21.864], [6.072, 6.785, 15.239], [6.529, 0.637, 16.129], [3.149, 7.456, 23.82], [9.765, 7.453, 22.349], [4.516, 3.956, 22.344], [4.193, 0.618, 19.784], [7.019, 4.023, 19.436], [9.198, 9.737, 17.833], [2.716, 5.702, 19.866], [0.377, 5.703, 22.062], [6.118, 5.843, 17.061], [2.075, 4.586, 15.674], [1.716, 4.034, 19.795], [0.377, 2.204, 22.064], [2.365, 2.849, 16.355], [4.327, 3.953, 20.187], [3.958, 9.098, 18.167], [0.709, 7.453, 23.873], [1.854, 9.202, 23.448], [9.765, 3.953, 22.349], [3.972, 0.658, 16.289], [8.398, 7.456, 23.823], [8.399, 0.454, 23.821], [7.505, 8.255, 15.124], [5.188, 7.402, 18.266], [4.517, 0.457, 22.346], [7.972, 9.782, 16.311], [5.628, 9.206, 22.058], [4.517, 7.648, 16.172], [8.349, 5.707, 21.864], [2.673, 1.906, 14.512], [3.804, 2.905, 17.89], [6.431, 9.107, 17.734], [6.265, 2.938, 17.12], [9.33, 8.39, 13.781], [9.373, 4.501, 16.595], [1.063, 1.889, 12.417], [1.621, 0.454, 20.092], [7.66, 5.546, 14.73], [7.905, 9.124, 19.656], [2.304, 7.931, 16.21], [3.269, 2.107, 12.13], [2.326, 4.129, 11.576], [6.851, 6.894, 19.361], [1.522, 1.97, 18.033], [8.275, 2.372, 15.48], [5.873, 9.761, 12.169], [1.201, 5.248, 13.335], [5.068, 5.607, 13.86], [0.587, 0.785, 14.243], [6.684, 4.063, 12.934]]}, "structure_after_r2SCAN": {"cell_angstrom": [10.5, 10.5, 29.0], "elements": "Si Si O O Si O Si O O O O O Si O O O Si O O O O Si O O Si O O O O O Si O O O O O O Si O O Si O O O Si O O O O O O Si O Si O O O Si O Si Si O Si Si Si Si Si O Si O Si O O O O Hf O Hf O O Hf O O Hf Hf Hf O Hf Hf O Hf O O O O O O O O Hf Hf O O O Hf Hf O Hf O O O O O Hf O O Hf Hf O O O Hf O O O O O Hf O O O Hf Hf O O O O Hf Hf Hf O O O O O O O Tm O O O O La La Tm O O O O Tm La O Tm La", "tags": "11101100101010010100111100111001100011101110011100100000011110100000011022212222111112112111122221212221221222112112221111211121112221221121212111111111111111111111", "positions_angstrom": [[8.963, 7.369, 11.313], [9.125, 5.869, 15.03], [9.429, 7.728, 9.812], [8.092, 8.083, 7.591], [0.136, 2.683, 8.92], [10.215, 7.352, 12.314], [3.524, 4.917, 7.616], [3.116, 3.634, 6.672], [3.131, 1.022, 10.462], [4.098, 6.416, 5.125], [4.752, 3.981, 11.472], [0.769, 2.7, 5.696], [10.365, 1.215, 11.447], [2.774, 8.664, 6.095], [2.64, 6.227, 7.258], [7.732, 1.43, 9.46], [5.498, 5.743, 5.757], [10.07, 4.008, 9.838], [1.29, 6.825, 5.169], [4.812, 10.078, 5.689], [2.601, 7.343, 13.742], [3.593, 4.934, 10.85], [10.206, 10.372, 12.343], [5.16, 9.885, 10.272], [6.309, 0.128, 5.883], [5.06, 5.32, 7.263], [4.285, 0.608, 13.408], [3.766, 6.464, 11.468], [3.451, 4.794, 9.237], [6.863, 2.955, 7.326], [2.055, 2.389, 6.652], [5.104, 1.765, 9.002], [5.044, 8.284, 13.161], [10.346, 6.828, 7.51], [1.585, 2.335, 8.21], [8.13, 5.674, 8.604], [5.682, 3.18, 14.34], [6.53, 2.798, 15.62], [6.477, 1.597, 11.889], [6.619, 6.899, 5.701], [9.348, 3.395, 16.289], [-0.021, 1.35, 9.834], [2.083, 10.296, 14.81], [3.594, 10.123, 8.124], [2.75, 7.057, 5.864], [8.45, 5.794, 11.185], [7.451, 3.7, 10.463], [8.994, 2.07, 11.771], [6.418, 1.572, 5.124], [9.166, 7.465, 5.269], [0.204, 2.748, 15.643], [3.431, 10.082, 6.517], [10.021, 4.987, 5.758], [7.791, 7.989, 5.984], [2.642, 0.963, 6.154], [6.151, 4.342, 5.15], [6.517, 0.387, 7.468], [4.002, 7.062, 12.989], [7.865, 8.381, 11.974], [4.213, 0.406, 9.45], [7.621, 2.101, 10.92], [9.66, 3.036, 7.679], [8.588, 4.744, 9.913], [9.029, 7.041, 8.43], [10.364, 6.546, 5.899], [6.956, 3.012, 5.693], [6.589, 1.735, 8.353], [8.534, 3.008, 5.296], [9.867, 3.431, 6.104], [9.12, 2.709, 17.757], [3.361, 0.836, 14.7], [7.341, 9.453, 5.43], [5.742, 8.092, 23.69], [8.134, 9.841, 21.683], [2.934, 1.091, 23.638], [5.177, 4.839, 18.139], [5.413, 2.842, 21.879], [9.551, 1.088, 22.168], [5.741, 1.092, 23.691], [2.884, 9.842, 21.681], [0.107, 1.072, 18.384], [9.624, 4.857, 13.878], [1.24, 10.07, 17.777], [4.991, 0.912, 17.887], [2.588, 2.948, 19.536], [6.885, 9.841, 23.268], [9.232, 7.931, 20.037], [8.008, 2.928, 19.527], [4.3, 8.092, 22.164], [9.335, 10.55, 14.918], [2.443, 9.761, 19.512], [9.247, 1.244, 20.001], [10.003, 7.249, 15.098], [5.413, 6.341, 21.878], [2.884, 2.842, 21.681], [0.492, 1.088, 23.694], [2.884, 6.345, 21.682], [9.237, 4.586, 20.061], [8.182, 4.592, 23.642], [8.174, 6.289, 19.69], [1.637, 6.338, 23.269], [5.741, 4.592, 23.692], [0.162, 9.84, 21.881], [1.554, 7.958, 19.293], [6.887, 6.341, 23.269], [1.637, 2.839, 23.269], [3.686, 6.372, 18.016], [6.886, 2.84, 23.269], [0.492, 4.589, 23.697], [2.932, 4.591, 23.637], [6.618, 1.565, 18.994], [4.069, 8.118, 20.026], [8.134, 2.842, 21.684], [5.908, 7.294, 15.088], [6.397, 1.231, 16.055], [2.934, 8.092, 23.64], [9.549, 8.089, 22.169], [4.301, 4.592, 22.164], [4.007, 1.197, 19.701], [6.827, 4.648, 19.301], [9.014, 10.338, 17.65], [2.54, 6.304, 19.676], [0.162, 6.339, 21.882], [5.989, 6.446, 16.951], [2.025, 4.986, 15.516], [1.538, 4.636, 19.621], [0.161, 2.84, 21.884], [2.312, 3.255, 16.197], [4.132, 4.596, 20.016], [3.798, 9.715, 18.024], [0.493, 8.089, 23.694], [1.638, 9.838, 23.268], [9.55, 4.589, 22.17], [3.821, 1.276, 16.192], [8.183, 8.092, 23.643], [8.183, 1.09, 23.641], [7.276, 8.827, 14.9], [5.019, 8.013, 18.115], [4.301, 1.093, 22.166], [7.781, 10.317, 16.13], [5.412, 9.842, 21.878], [4.352, 8.194, 16.018], [8.134, 6.343, 21.684], [2.541, 2.268, 14.335], [3.722, 3.396, 17.769], [6.254, 9.7, 17.583], [6.177, 3.611, 16.935], [9.235, 8.795, 13.647], [9.272, 5.023, 16.456], [1.054, 1.977, 12.234], [1.422, 1.061, 19.923], [7.561, 6.121, 14.616], [7.743, 9.753, 19.476], [2.101, 8.265, 16.126], [3.275, 2.297, 12.049], [2.278, 4.288, 11.55], [6.657, 7.536, 19.236], [1.372, 2.57, 17.872], [8.136, 2.94, 15.281], [5.854, 9.985, 12.153], [1.153, 5.54, 13.221], [4.917, 5.954, 13.833], [0.484, 1.159, 14.16], [6.638, 4.498, 12.848]]}, "notes_on_the_results": {"known_limit": "Where our DFT code holds a lanthanide's 4f shell in the core, it uses pslibrary's PAW files with an added f projector. That projector was set by agreement with VASP, so a repeat in VASP isn't wholly independent. "}, "run_times": ["melt and quench of 2 cells with the learned potential PET-MAD, 64 runs (164 atoms): 2,121 to 5,505 s each on 4 vCPUs (AMD EPYC, Intel Xeon).", "r²SCAN relaxation in our DFT code, 128 runs (164 atoms): 119 to 1,366 s each on 16 vCPUs (AMD EPYC, Intel Xeon).", "HSE06 single point in our DFT code, 4 runs (164 atoms): 464 to 1,400 s each on 16 vCPUs (AMD EPYC, Intel Xeon)."]}